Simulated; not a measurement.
{"material": "amorphous Si₆₁Mg₂₈Al₁₁ oxide", "nominal_atomic_percent": {"Al": 4.13, "Mg": 10.51, "O": 62.48, "Si": 22.89}, "how_its_cells_were_made": "The learned potential PET-MAD-S 1.6 cooled 6 melts of about 100 atoms (starting temperature 3400 to 4400 K) at 76 to 96 K/ps, with its pressure corrected to DFT's, to 45% of their starting temperature, and then to 300 K in a few ps. VASP, in r²SCAN+rVV10 without spin, then relaxed each glass's atoms and volume at 0 K. Springs kept the hot anions from pairing. So fast a quench leaves more disorder than a real glass has, and the composition may really crystallise or unmix.", "cells": 6, "density": {"method": "The volume that VASP's r²SCAN+rVV10 gave after the learned potential's quench.", "known_error": "It was 4% from the measured density (root mean square) in 45 oxide glasses and dense films.", "g_per_cm3": 2.61}, "thermal_conductivity": {"method": "Calculated by the harmonic theory of Allen and Feldman, in r²SCAN+rVV10 without spin, by our plane-wave PAW DFT code. That relaxed each cell's atoms again at its volume, to 0.003 eV/Å, and found its force constants by perturbation theory, at 500 eV and Γ. They were interpolated to 4×4×4 wavevectors, with the long-ranged forces of the Born charges. A mode's diffusivity sums its couplings to the others by the heat flux, and we gave that sum's delta function a Gaussian's standard deviation of 1.4 to 1.5 meV, which is four spacings of the lower half of the modes. The modes have Bose–Einstein statistics, and the structure is frozen at every temperature. Anharmonicity, the long free paths of sound waves, any electrons' heat and a film's interfaces are left out.", "known_error": "It usually reads low, and it failed its check on films. For about 55 bulk oxide glasses at room temperature, it gave a median 0.8 of the measured value, and 0.65 to 1.1 for eight in ten. About a quarter of those were measured as diffusivities, which we multiplied by our own heat capacities. For 19 oxide and nitride films the median was 0.8 too, but that range was 0.5 to 1.6, and it predicted the changes between one laboratory's films no better than assuming none. In–Zn and In–Ga–Zn oxides read 0.45 to 0.75, and no oxide of Hf or Zr could be checked. Other temperatures are nearly unchecked, and the cold values can be much lower still, as Si₃N₄'s was at 100 K.", "numerical_tests": "In tests on three to fourteen oxide cells each, other k-points, a higher cutoff or HSE06 moved the value at 300 K by under 2%. Twice the atoms moved Al₂O₃'s by 2%, and SiO₂'s by −1 ± 8%. VASP's force constants, with our own sum, agreed within 3% in two cells.", "at_300_k_w_per_m_k": 0.991, "its_standard_error_over_the_cells": 0.02, "by_cell_at_300_k_w_per_m_k": {"1": 1.0, "2": 1.02, "3": 1.02, "4": 0.925, "5": 0.967, "6": 1.01}, "thermal_diffusivity_at_300_k_mm2_per_s": 0.488, "by_temperature_w_per_m_k": {"100 K": 0.472, "150 K": 0.676, "200 K": 0.818, "250 K": 0.918, "300 K": 0.991, "400 K": 1.09, "500 K": 1.15, "600 K": 1.19}}, "minimum_thermal_conductivity": {"method": "Cahill and Pohl's formula, for comparison, with the speeds of sound from Voigt's averages of VASP's r²SCAN+rVV10 elastic constants. For those a learned potential proposed how the ions follow a strain.", "known_error": "For about 75 oxides and nitrides, the value at 300 K was a median 1.0 times the measured one, and 0.7 to 1.6 for eight in ten. Such cells' Young's moduli average about a fifth under the measured ones, so the speeds are probably a tenth low.", "longitudinal_and_transverse_speeds_km_per_s": [6.32, 3.64], "at_300_k_w_per_m_k": 1.2, "at_high_temperature_w_per_m_k": 1.4}, "thermodynamics": {"method": "Our harmonic sums over the same r²SCAN+rVV10 modes of our DFT code, at constant volume.", "known_error": "They weren't checked against measurements. They leave out anharmonicity, expansion, the glass transition and the configurational entropy.", "heat_capacity_j_per_g_k": {"100 K": 0.27, "150 K": 0.436, "200 K": 0.574, "250 K": 0.687, "300 K": 0.779, "400 K": 0.914, "500 K": 1.0, "600 K": 1.06}, "vibrational_entropy_at_300_k_j_per_k_and_mole_of_atoms": 14.5, "zero_point_energy_mev_per_atom": 96.2}, "vibrations": {"method": "Our sums over the same harmonic r²SCAN+rVV10 modes and Allen–Feldman diffusivities of our DFT code, with the cells pooled. A participation ratio is 1 where all atoms share a mode's energy equally.", "known_error": "They weren't checked against measurements. In four cells of various glasses, VASP's wavenumbers agreed within about 5 cm⁻¹ (root mean square). So small a cell describes the lowest band poorly, and overstates a localised mode's participation ratio.", "columns": ["per cent of the modes", "their mean diffusivity in mm²/s", "per cent of the conductivity at 300 K", "their mean participation ratio at Γ", "per cent of the infrared intensity at Γ, by the Born charges of every cell"], "by_wavenumber_per_cm": {"0 to 100": [4.8, 0.95, 14.7, 0.47, 0.3], "100 to 200": [12.7, 0.686, 27.3, 0.48, 1.5], "200 to 300": [13.7, 0.563, 22.3, 0.46, 3.0], "300 to 400": [13.8, 0.438, 15.7, 0.48, 6.6], "400 to 500": [12.3, 0.349, 9.7, 0.47, 10.9], "500 to 600": [8.5, 0.273, 4.4, 0.37, 7.5], "600 to 700": [5.6, 0.225, 2.0, 0.29, 4.2], "700 to 800": [5.8, 0.197, 1.4, 0.25, 6.2], "800 to 900": [4.2, 0.102, 0.4, 0.14, 8.9], "900 to 1000": [6.1, 0.145, 0.6, 0.14, 20.3], "1000 to 1100": [6.9, 0.206, 0.8, 0.18, 17.8], "1100 to 1200": [4.6, 0.212, 0.4, 0.12, 10.3], "1200 to 1300": [1.0, 0.255, 0.1, 0.06, 2.5]}}, "dielectric_response": {"method": "Perturbation theory in r²SCAN+rVV10 by our DFT code, on a shifted 2×2×2 mesh, with the ions' part from the harmonic modes at Γ. One soft mode can dominate that part in a cell, so these are medians over every cell.", "known_error": "These weren't themselves checked against measurements. In 356 oxide cells both constants were a median 2% above those of a method in VASP, whose static constant erred by about 25% against measured oxides. That one was 1.6 to 1.8 times too high for five of nine films with much La or Zr, and only 0.4 to 0.6 of the four highest measured constants, those of Nb₂O₅, SrTa₂O₆, LaLuO₃ and a bismuth borate.", "electronic_dielectric_constant": 2.43, "static_dielectric_constant": 6.01, "mean_born_charges_e": {"Al": 2.7, "Mg": 2.04, "O": -1.67, "Si": 3.13}}, "run_times": ["r²SCAN+rVV10 relaxation, perturbation theory with a field and Allen–Feldman sums in our DFT code, 6 runs (99 to 101 atoms): 292 to 465 s each on 16 vCPUs (AMD EPYC)."]}